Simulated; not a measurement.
{"formula": "PdCrSnO6", "space_group": "P4_2nm", "property": "electric field gradients and quadrupole couplings", "method": {"name": "r²SCAN", "program": "dft", "known_error": "In our tests on 74 crystals, none a known magnet or with a U, 83 quadrupole couplings lay typically 10% from the measured ones, but small ones can be far off, and in four salts with nearly degenerate d orbitals Fe's Mössbauer splittings were mostly 1.6 to 3 times too large."}, "notes": ["The gradients are for atoms at rest. Vzz is the tensor's principal value of largest size. A coupling is the size of eQVzz/h, for the isotope's tabulated quadrupole moment Q (Stone, IAEA, INDC(NDS)-0833, 2021). A site's number counts its element's sites in the structure's order.", "Spin–orbit coupling is left out, which can move the gradients at and beside Sn. In our tests it moved some heavy elements' by next to nothing, and Bi's in Bi₂Se₃ by over half.", "The gradients are those of the magnetic state, whose order, uneven filling of the orbitals or slight distortion can give a site a gradient or an asymmetry that the structure's symmetry forbids. Where it makes a site's atoms differ, the largest is given. An NQR line leaves out the hyperfine field of that order, which would split it.", "The remaining notes are on the crystal's structure and ground state.", "r²SCAN can choose the wrong magnetic order, or give one to a crystal that really has none."], "caution": "Some of these results are doubtful; see the notes after them.", "structure": {"cell": {"a": 4.562, "c": 9.26}, "sites": [["Pd", "2a", 0, 0, 0], ["Cr", "2a", 0, 0, 0.3348], ["Sn", "2a", 0, 0, 0.6662], ["O", "4c", 0.185, 0.185, 0.1728], ["O", "4c", 0.1931, 0.1931, 0.4927], ["O", "4c", 0.2049, 0.2049, 0.8359]], "relaxed_in": "r²SCAN", "starting_structure": "a calculated one from the Alexandria database"}, "values": {"sites": {"Pd": {"Vzz_1e21_V_per_m2": null}, "Cr": {"Vzz_1e21_V_per_m2": -9.16, "asymmetry": 0.35, "isotope": "53Cr", "quadrupole_coupling_size_MHz": 33.2, "highest_NQR_line_MHz": 16.9}, "Sn": {"Vzz_1e21_V_per_m2": 6.26, "asymmetry": 0.51}, "O1": {"Vzz_1e21_V_per_m2": -11.5, "asymmetry": 0.75, "Vzz_axis": "at right angles to c", "isotope": "17O", "quadrupole_coupling_size_MHz": 7.13, "highest_NQR_line_MHz": 1.97}, "O2": {"Vzz_1e21_V_per_m2": -11.9, "asymmetry": 0.8, "Vzz_axis": "at right angles to c", "isotope": "17O", "quadrupole_coupling_size_MHz": 7.37, "highest_NQR_line_MHz": 2.01}, "O3": {"Vzz_1e21_V_per_m2": -10.3, "asymmetry": 0.71, "Vzz_axis": "at right angles to c", "isotope": "17O", "quadrupole_coupling_size_MHz": 6.37, "highest_NQR_line_MHz": 1.77}}}, "ground_state": {"method": "r²SCAN", "program": "dft", "energy_above_hull_meV_per_atom": 69, "magnetic_order": "antiferromagnetic"}, "notes_on_the_results": {"notes": ["In 10²¹ V/m², Vzz comes out as −3.12 (asymmetry 0.85) at Pd. That isn't given as a value, since it's what is left of large parts that cancel, on which our codes have disagreed.", "By Löwdin's projections, O1's p orbital along the axis of Vzz holds 1.83 electrons, and the two across it 1.56 each on average; O2's p orbital along the axis of Vzz holds 1.84 electrons, and the two across it 1.57 each on average; O3's p orbital along the axis of Vzz holds 1.78 electrons, and the two across it 1.57 each on average. These counts move charge from anions to cations, so they compare only between sites with like neighbours, and to about 0.03 electron. In our tests such counts followed large changes of a gradient, but not always those of about 10%.", "Where the asymmetry is near 1, Vzz's sign and axis say little.", "The remaining notes are on the crystal's structure and ground state.", "Without a U, the gap in r²SCAN of a compound with moments on an open d shell can be several times too narrow."]}, "run_times": {"this_property": ["r²SCAN single point with electric field gradients (36 atoms, 100 k-points, spin-polarised): 30 s on 16 vCPUs (AMD EPYC).", "r²SCAN single point (36 atoms, 100 k-points, spin-polarised): 35 s on 16 vCPUs (AMD EPYC).", "Together these used 17 vCPU-minutes."]}}